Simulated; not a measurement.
{"formula": "CoNi9Zn2", "space_group": "P4/mmm", "property": "optical response and colour of a metal", "method": {"name": "r²SCAN", "program": "dft", "known_error": "In our tests on 21 metals, its reflectance near 633 nm missed the measured one by 4 percentage points in the median, but by 19 to 28 in copper, TiN and AuAl₂, and in an earlier test by 38 in VN."}, "notes": ["The spectrum is that of independent particles, without local fields or spin–orbit coupling. The free electrons' damping isn't calculated, but taken as 0.1 eV. The transitions between bands are smeared by 0.1 eV, and their lifetimes, which would smooth peaks and dips, are left out.", "A reflectance is a flat surface's at normal incidence, and the colour is that of its mirror reflection in daylight. They and ε are means over polarisations. The film is free-standing and has that mean ε, and the sunlight is AM1.5G. The sphere is far smaller than the wavelength, and a value for a range is a mean over photon energy.", "These are the figures of the magnetic order that is given, and can change much with that order. The plasma energy and colour can be far off if the moments are false.", "The lowest plasmon is taken as the first energy at which ε₁ rises through zero with an ε₂ under 2, or under 5 if that zero is sharp. The strongest peak of energy loss can lie far higher. Over 8 eV ε₁ often grazes zero, so the plasmon can be many eV wide, and another zero could have counted. Its energy hasn't been tested against measurement.", "The remaining notes are on the crystal's structure and ground state.", "r²SCAN puts the magnetic metals Cr, Fe and Co too low in energy beside many of their compounds, so one that has been made can seem unstable, most of all where that element is among its competing phases.", "r²SCAN can give a metal moments that are too large, or that the real one lacks, and can choose the wrong order."], "values": {"unscreened_plasma_energy_of_free_electrons_eV": 5.17, "least_unscreened_plasma_energy_over_polarisations_eV": 4.67, "polarisation_of_plasmon_and_onset": "across c", "lowest_plasmon_eV": 11.21, "interband_onset_eV": null, "reflectance_percent": {"450 nm": 63, "550 nm": 69, "633 nm": 69, "650 nm": 69}, "permittivity_at_633_nm": {"ε1": -13, "ε2": 22}, "interband_ε2": {"0.5 eV": 76, "0.75 eV": 95, "1 eV": 69, "1.25 eV": 40, "1.5 eV": 26, "2 eV": 21, "3 eV": 10, "5 eV": 5.5}, "plasmonic_quality_−ε1/ε2_at_633_nm": 0.6, "colour_CIELAB": {"L*": 86, "a*": 0, "b*": 4, "C*": 4}, "sunlight_absorbed_by_an_opaque_piece_percent": 28, "daylight_through_a_10_nm_film_percent": 22, "width_of_hyperbolic_range_eV": 0.0, "absorption_of_a_small_sphere_in_water_um2_per_um3": {"400 to 700 nm": 16, "700 to 1350 nm": 3.1}, "mean_interband_ε2_from_800_to_2500_nm": 63}, "structure": {"cell": {"a": 3.514, "c": 10.574}, "sites": [["Co", "1a", 0, 0, 0], ["Ni", "1c", 0.5, 0.5, 0], ["Ni", "2e", 0, 0.5, 0.5], ["Ni", "2h", 0.5, 0.5, 0.3315], ["Ni", "4i", 0, 0.5, 0.1612], ["Zn", "2g", 0, 0, 0.3325]], "relaxed_in": "r²SCAN", "starting_structure": "a calculated one from the Alexandria database"}, "ground_state": {"method": "r²SCAN", "program": "dft", "energy_above_hull_meV_per_atom": 11, "magnetic_order": "ferromagnetic"}, "notes_on_the_results": {"notes": ["The free electrons' plasma energy is 5.17 eV (5.4 across c and 4.7 along c). The plasmon is given for light polarised across c, where the crystal conducts best. With the transitions between bands, the lowest plasmon lies at 11.21 eV, where that polarisation's ε₁ rises through zero and ε₂, with the free electrons' part, is 1.9.", "For light polarised across c, the ε₂ of the transitions between bands is already over 1 at 0.3 eV, the lowest energy that is looked at, so no onset is given. A clear window, in which it stays under 1 just above the plasmon, is looked for only where the plasmon lies under 5 eV.", "The absorption of a small sphere of it in water has no strong, clear peak between 0.5 and 5 eV, but rises to 83 μm² per μm³ by 5 eV. The sphere's plasmon needs ε₁ near −3.5 and a small ε₂."]}, "run_times": {"this_property": ["r²SCAN single point with independent-particle optics (12 atoms, 726 k-points, 363-point k-mesh for the optics, 202 bands, k·p interpolation between the k-points, spin-polarised): 2.2 min on 16 vCPUs (AMD EPYC)."]}}